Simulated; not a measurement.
{"formula": "CsNb6I11", "space_group": "P6_322", "property": "effective masses", "method": {"name": "r²SCAN+rVV10 without spin–orbit coupling or phonons, as the bare bands' conductivity masses, averaged over each edge's carriers at 300 K", "program": "The DFT code and BoltzTraP2 26.3.1"}, "notes": ["A carrier's mass is the harmonic mean over directions.", "The distance to the next band is the least at one k-point, among the states within 0.1 eV of the edge.", "The masses are averaged over magnetic domains.", "Spin–orbit coupling on its heavy atoms can change the masses markedly.", "The moments are held in their order, which a real crystal may have lost at 300 K. Another order, even of nearly the same energy, can halve or double a heavy mass.", "Values are capped at 50 mₑ. A heavier mass is only rough, and the interpolation's noise can make it far too light.", "The remaining notes are on the crystal's structure and ground state.", "Without a U, the gap in r²SCAN+rVV10 of a compound with moments on an open d shell can be several times too narrow.", "r²SCAN+rVV10 can choose the wrong magnetic order, or give one to a crystal that really has none."], "caution": "Some of these results are doubtful; see the notes after them.", "structure": {"cell": {"a": 11.031, "c": 11.993}, "sites": [["Cs", "2b", 0, 0, 0.25], ["Nb", "12i", 0.1912, 0.5187, 0.348], ["I", "4f", "1/3", "2/3", 0.5476], ["I", "6g", 0.715, 0, 0], ["I", "12i", 0.0221, 0.3651, 0.1589]], "relaxed_in": "r²SCAN+rVV10", "starting_structure": "a measured one from the Crystallography Open Database"}, "values": {"electron_mass_mₑ": "over 50", "electron_masses_by_direction_mₑ": {"in the ab plane": "over 50", "along c": "over 50"}, "electron_density_of_states_mass_mₑ": 11, "effective_density_of_conduction_states_at_300_K_per_cm3": 8.5e+20, "conduction_bottom_at": "Γ", "distance_to_the_next_conduction_band_of_its_spin_eV": 0.17, "hole_mass_mₑ": 18, "hole_masses_by_direction_mₑ": {"in the ab plane": 24, "along c": 12}, "hole_density_of_states_mass_mₑ": 9.4, "effective_density_of_valence_states_at_300_K_per_cm3": 7.2e+20, "valence_top_at": "A", "distance_to_the_next_valence_band_of_its_spin_eV": 0.0}, "ground_state": {"method": "r²SCAN+rVV10", "program": "dft", "energy_above_hull_meV_per_atom": 0, "magnetic_order": "antiferromagnetic"}, "notes_on_the_results": {"notes": ["Electrons, whose edge lies at Γ: 92 mₑ in the ab plane and 250 along c, with a harmonic mean of 120. Their density-of-states mass, with all bands and valleys, is 10.5 mₑ. At the edge's own wavevector, the next band of its spin lies 0.18 eV higher. Among the states within 0.1 eV of the edge, that vertical distance falls to about 0.17 eV.", "HSE06 puts the conduction bottom at M, so the electrons' masses may differ from these.", "HSE06 puts the valence top at M, so the holes' masses may differ from these.", "The gap of these bands, 0.66 eV, is well under HSE06's, 1.24, so their edges may be other states than the real ones, or have other shapes.", "The remaining notes are on the crystal's structure and ground state.", "In its magnetic order, a distortion strains the crystal by up to 0.3% and shifts atoms by up to 0.04 Å, which is averaged out in the structure that is given."], "on_the_method": {"known_error": "We have no test on magnets or on bands as narrow as its electrons' and holes', whose masses depend strongly on the functional, and whose real carriers often hop as small polarons."}}, "run_times": {"this_property": ["r²SCAN+rVV10 single point with band energies, 7 runs (36 atoms, 36 k-points, spin-polarised): from 62 s (bands at 12 k-points) to 22 min (bands at 160 k-points) on 16 vCPUs, summing to 75 min.", "BoltzTraP2, band interpolation and Boltzmann transport (36 atoms, 30 bands, 119 irreducible k-points): 7 s on 4 vCPUs (AMD EPYC).", "Together these used 20 vCPU-hours."]}}